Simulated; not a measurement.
{"property": "formation energy and charge levels of a defect in a 2D semiconductor or insulator", "host": "monolayer InSe (GaSe type)", "formula": "InSe", "defect": "Mn on a site of Se", "symbol": "Mn_Se", "series": ["Atoms on a site of Se, in monolayer InSe, with what is put in changing", "Monolayers with Mn on the site of an anion, with the host changing"], "method": "Plane-wave PAW DFT in our DFT code, on a free-standing monolayer that repeats only in its plane, with no symmetry and no vibrations. r²SCAN+rVV10 made 113 rough relaxations in a cell of 36 sites at one k-point, from different sites, remade bonds, random moves and net spins, and from the lowest neutral shapes among 120 relaxations in a learned potential. The search had no starts from the learned potential PET-MAD. In 3,051 other cases its starts gave a neutral form over 0.1 eV (4% of a typical gap) below the other first starts' in 1.0%, and such a form of another defect in 2.4%. That test covered only neutral states. r²SCAN+rVV10 relaxed the lowest few at each charge in the main cell of 144 sites at Γ, and HSE06, which has no dispersion here, relaxed the lowest few of those, and each charge's shape at the next. r²SCAN+rVV10 also tried HSE06's lowest. rev-vdW-DF2 relaxed only r²SCAN+rVV10's lowest, or failing that HSE06's. Each of these three functionals has its own lattice, which is held. Forces were brought under 0.025 eV/Å. The charges from −2 to +2 were tried. The screened hybrid is a single point on HSE06's structure. It is r²SCAN with a share of exact exchange that follows the sheet's calculated screening, from 14% at short range to 100% at long range. Spin–orbit coupling is only in the values that name it, which are single points with any moment along the normal. Each listed charge's lowest state in the main cell was tested by our DFT code's search for lower electronic states. A charged cell is corrected to a lone defect by our own form of the dielectric-slab correction (after Komsa and others, Phys. Rev. X 4, 031044), with r²SCAN+rVV10's static polarisabilities and the far atoms' potentials. The large cell has 256 sites.", "lab_check_and_known_error": "This kind missed its lab check for levels, sites and ionisation energies, and passed it for the type of doping. The levels were measured by tunnelling in Mo and W dichalcogenides on substrates, while these sheets are free, and are themselves uncertain by 0.1 to 0.35 eV. With spin–orbit shifts added, HSE06's one-electron levels missed 21 measured depths by 0.30 eV on average (14% of the gap, against a mark of 10%), mostly by being shallower, and ordered 87% of clearly different pairs rightly. Its charge transition levels missed 12 by 0.29 eV (15%), the screened hybrid's by 0.27 (14%), and both ordered only 55% rightly. HSE06 had the measured type of doping in 24 of 26 cases, and the site, shape or spin in 10 of 14, some of them measured on thicker crystals, and two hosts' ionisation energies missed by 3% on average. Before doubtful measurements were set aside those were 25 of 29, 10 of 15 and, for three hosts, 6%. No formation energy was checked against a measurement. In r²SCAN+rVV10, and mostly in Mo and W dichalcogenides, a cell about twice as large moved formation energies and levels by 0.02 eV on average (under 1% of the mean energy or gap), though a shallow carrier's can move by 0.2. In that functional VASP repeated 49 formation energies to 0.02 eV on average (0.7% of their mean size), and 99 levels to under 0.01 eV (0.3% of the gap). In 59 cases from across this kind, a search with three times the starts found an HSE06 state that was over 0.1 eV lower (4% of a typical gap) at 10 of 195 charges, by up to 0.85 eV, though at none in a Mo or W dichalcogenide.", "definitions": "A defect counts as named while its guests stay near their sites and no other atom leaves its own by most of a bond. Other defects of the same atoms, such as swaps, weren't searched in full. Charge transition levels are thermodynamic, between the lowest shapes and spins found at each charge, and include the weakly screened energy of charging a sheet in vacuum. Of the band gaps, only the screened hybrid's and G₀W₀'s have that energy too, so a level just beyond another method's edge (a negative depth) can be inside a free sheet's gap. The screened hybrid's depths can be a few tenths of an eV too large, as its gap is mostly wider than G₀W₀'s and lacks spin–orbit coupling. A substrate or a dielectric would narrow the gap, and make donors and acceptors shallower. A carrier spreads over the cell if its mean weight on the outer half of the atoms is over 60% of that on all. A charge that is only such a carrier isn't counted, and a method that doesn't hold a charge has no value for its levels. A defect that is positive at mid-gap acts as a donor, and one that is negative as an acceptor, while a neutral one may still be a deep trap. There two charges are given where a level lies within 0.1 eV, and a neutral defect's spread carrier counts as given up. The screening length is 2π times the in-plane polarisability. One-electron levels are Kohn–Sham eigenvalues above that method's valence band, aligned by the far atoms with no charge correction. They're among the ten bands on either side of the last filled one, less those that spread over the cell. Without spin or spin–orbit coupling each holds two electrons. HSE06's solid reservoirs have r²SCAN+rVV10's cells, which are scaled to its own minimum unless they hold layers, chains or molecules. In a limit that is rich in one of the host's elements, the monolayer sets the other's, and no further compound is considered. A method in which the monolayer is unstable against its elements has no such limits. Heights count from the bent sheet, and nearest atoms are in Å from the defect's middle, with z along the normal. Moments are Hirshfeld's. A small v is a vacancy.", "notes": ["The functionals differ over magnetic metals, and HSE06 suits them least, so formation energies from metallic Mn are less sure, though the levels don't rest on that. In HSE06, r²SCAN+rVV10 and rev-vdW-DF2 that metal has 4.0, 2.8 and 0.5 μB, and a cohesion of 2.3, 3.3 and 4.0 eV an atom.", "In HSE06 neutral Mn_Se is metastable, since the same atoms are lower as another defect, which is described at the end. No barrier between them was calculated, and no other neutral value is of that form.", "Mn_Se(0) is counted, in r²SCAN+rVV10 and the runs that start from it, with another shape. There: One Mn lies 0.13 Å outwards and 1.23 Å sideways from a site of Se, with 3 In at 2.67 (×2) and 2.94 Å and 2 Se at 2.75 Å. Around a taken site of Se, In–In has closed from 4.01 to 3.35 Å (×2). The sheet bends by 0.2 Å across the cell.", "Mn_Se(0) has opposed moments in HSE06, which favours them, so it may be a broken-symmetry stand-in for the true spin state. Its largest moment is 4.3 μB there, and 4.0 in r²SCAN+rVV10.", "Mn_Se(-1) is counted, in r²SCAN+rVV10 and the runs that start from it, with another shape. There: One Mn lies 0.21 Å outwards and 0.92 Å sideways from a site of Se, with 3 In at 2.62, 2.67 and 2.78 Å and 1 Se at 2.65 Å. Around a taken site of Se, In–In has closed from 4.01 to 3.52 Å. Of the host's atoms, these have drawn together: In–In from 4.01 to 3.22 Å.", "At the charge +2 the atoms ended in HSE06 as another defect than when neutral, or didn't settle, so the levels and the stable charges leave it out.", "At the charge +1 the atoms ended in HSE06 as another defect than when neutral, or didn't settle, so the levels and the stable charges leave it out.", "In r²SCAN+rVV10 the level to the charge -2 lies well inside the conduction band, and isn't listed."], "host_values": {"lattice_constants_Å": {"HSE06": [4.039], "r²SCAN+rVV10": [4.007], "rev-vdW-DF2": [4.049]}, "bonds_in_HSE06_Å": {"In–Se": [2.65], "In–In": [2.8]}, "band_gap_eV": {"HSE06": 2.27, "screened hybrid": 3.18, "r²SCAN+rVV10": 2.07, "rev-vdW-DF2": 1.46, "r²SCAN+rVV10 with spin–orbit coupling": 2.05, "G₀W₀ from r²SCAN, on HSE06's structure": 3.02}, "valence_band_from_the_vacuum_eV": {"HSE06": -6.43, "screened hybrid": -6.95, "r²SCAN+rVV10": -6.27, "rev-vdW-DF2": -6.16, "r²SCAN+rVV10 with spin–orbit coupling": -6.24}, "static_screening_length_in_r²SCAN+rVV10_Å": 40.1, "carriers_trapped_by_the_perfect_sheet": {"about": "In the same cells and methods, the sheet with no defect was searched for a pair of holes or of electrons that traps itself, from joined atoms and broken bonds, and in HSE06 for a single carrier, from a few distortions. A positive depth means that they are lower trapped than in the band, and a negative one that the state is metastable. No barrier to trapping was calculated, and none of this was checked against a measurement.", "states": [{"carriers": "a hole", "structure_in_HSE06": "No bond is made or broken. The largest moment is 0.09 μB, on Se.", "transition": "(+1/0)", "above_the_valence_band_eV": {"HSE06": -0.24, "screened hybrid": 0.2}}, {"carriers": "two holes", "structure_in_HSE06": "One In lies 1.09 Å outwards from a site of In, with 3 Se at 2.52 Å. One In lies 1.09 Å outwards from a site of In, with 3 Se at 2.52 Å. Those two sites are 2.80 Å apart, one above the other.", "transition": "(+2/0)", "above_the_valence_band_eV": {"HSE06": -0.41, "screened hybrid": -0.05, "r²SCAN+rVV10": -0.74}}]}, "formation_energy_eV_per_formula_unit": {"HSE06": -1.29, "r²SCAN+rVV10": -1.2, "rev-vdW-DF2": -0.89}}, "formation_energy_when_neutral_eV": {"caution": "Some of these results are doubtful; see the notes after them.", "from α-Mn and solid Se (P3_121)": {"HSE06": 3.58, "r²SCAN+rVV10": 3.86, "rev-vdW-DF2": 4.07, "r²SCAN+rVV10 in the large cell": 3.87}, "on the two limits": "They are lower bounds, since a guest's own compounds with the host's elements may form first, which can raise them by several eV.", "In-rich, with Mn from α-Mn": {"HSE06": 2.29, "r²SCAN+rVV10": 2.66, "rev-vdW-DF2": 3.18}, "Se-rich, with Mn from α-Mn": {"HSE06": 3.58, "r²SCAN+rVV10": 3.86, "rev-vdW-DF2": 4.07}, "notes_on_the_results": {"caution": ["At the charge 0, r²SCAN+rVV10 has another shape or spin than HSE06, and rev-vdW-DF2 starts from that. At the charge 0 the same atoms were 0.2 eV lower as another defect, in HSE06, which isn't counted."]}}, "charge_with_the_Fermi_level_at_mid_gap": {"r²SCAN+rVV10": "+1 or 0"}, "charges_stable_within_the_gap": {"HSE06": [0, -1], "screened hybrid": [0, -1]}, "charge_transition_levels": [{"transition": "(0/-1)", "caution": "Some of these results are doubtful; see the notes after them.", "from_the_vacuum_eV": {"HSE06": -4.41, "screened hybrid": -4.46, "r²SCAN+rVV10": -4.34, "rev-vdW-DF2": -4.45, "r²SCAN+rVV10 with spin–orbit coupling": -4.34, "r²SCAN+rVV10 in the large cell": -4.35}, "above_the_valence_band_eV": {"HSE06": 2.03, "screened hybrid": 2.49, "r²SCAN+rVV10": 1.93, "rev-vdW-DF2": 1.71, "r²SCAN+rVV10 with spin–orbit coupling": 1.9, "r²SCAN+rVV10 in the large cell": 1.92}, "below_the_conduction_band_eV": {"HSE06": 0.24, "screened hybrid": 0.69, "r²SCAN+rVV10": 0.14, "rev-vdW-DF2": -0.25, "r²SCAN+rVV10 with spin–orbit coupling": 0.15, "r²SCAN+rVV10 in the large cell": 0.15}, "notes_on_the_results": {"caution": ["At the charge 0, r²SCAN+rVV10 has another shape or spin than HSE06, and rev-vdW-DF2 starts from that. At the charge -1, r²SCAN+rVV10 has another shape or spin than HSE06, and rev-vdW-DF2 starts from that. At the charge 0 the same atoms were 0.2 eV lower as another defect, in HSE06, which isn't counted."]}}], "agreement_of_the_methods": "HSE06, r²SCAN+rVV10 and rev-vdW-DF2 agree on the sign of the formation energy from the elements, and span 0.49 eV, or 12% of the largest. From the vacuum, the 4 functionals' (0/-1) levels span 0.12 eV, or 5% of HSE06's gap.", "states": [{"charge": 0, "method": "HSE06", "net_spin_μB": 3, "structure": "One Mn lies 0.37 Å outwards from a site of Se, with 3 In at 2.79 Å.", "largest_moments_μB": ["Mn 4.32", "In -0.21", "In -0.21", "In -0.21", "In -0.05", "In -0.05", "In -0.05"], "Bader_charges_e": ["Mn +0.43"], "one_electron_levels_in_the_gap_eV": {"HSE06": ["0.02: up, filled, 60% on Se, 34% on In, 6% on Mn", "2.02 (×2): up, empty, 49% on In, 31% on Se, 20% on Mn", "0.02: down, filled, 60% on Se, 36% on In", "0.68 (×2): down, filled, 44% on In, 28% on Mn, 28% on Se"], "r²SCAN+rVV10 with spin–orbit coupling": ["0.26 (×2): filled", "0.63: filled", "1.08: filled", "1.83: empty"]}, "nearest_atoms": ["Mn 0.00 0.00 3.02", "In 1.98 1.14 1.42", "In 0.01 -2.27 1.41", "In -1.97 1.14 1.41", "Se 4.06 0.00 2.66", "Se -2.02 3.51 2.65", "Se 2.03 -3.51 2.66", "Se 2.03 3.51 2.66", "Se -4.05 0.00 2.65", "Se -2.02 -3.51 2.65"], "next_states_found": [{"higher_by_eV": {"HSE06": 0.1}, "net_spin_μB": 3, "structure": "One Mn lies 0.20 Å outwards and 1.17 Å sideways from a site of Se, with 3 In at 2.72 (×2) and 2.97 Å and 2 Se at 2.85 Å. Around a taken site of Se, In–In has closed from 4.04 to 3.46 Å (×2). The sheet bends by 0.2 Å across the cell. Its moments are opposed (a broken-symmetry state), so this isn't a true gap between multiplets."}]}, {"charge": -1, "method": "HSE06", "net_spin_μB": 4, "structure": "One Mn lies 0.38 Å outwards from a site of Se, with 3 In at 2.69 and 2.74 (×2) Å. Around a taken site of Se, In–In has closed from 4.04 to 3.54 Å.", "largest_moments_μB": ["Mn 4.54", "In -0.12", "In -0.12"], "Bader_charges_e": ["Mn +0.47"], "one_electron_levels_in_the_gap_eV": {"HSE06": ["0.03: up, filled, 66% on Se, 33% on In", "0.10: up, filled, 66% on Se, 34% on In", "0.16: up, filled, 59% on Se, 35% on In, 7% on Mn", "1.36: up, filled, 48% on In, 30% on Se, 21% on Mn", "0.03: down, filled, 66% on Se, 34% on In", "0.08: down, filled, 67% on Se, 33% on In", "0.22: down, filled, 55% on Se, 38% on In, 7% on Mn", "0.92: down, filled, 49% on In, 29% on Se, 22% on Mn", "1.06: down, filled, 44% on In, 29% on Mn, 27% on Se"], "r²SCAN+rVV10 with spin–orbit coupling": ["0.06 (×3): filled", "0.10: filled", "0.30: filled", "0.34: filled", "0.87: filled", "1.20: filled", "1.40: filled"]}, "charge_correction_eV": 0.63, "nearest_atoms": ["Mn 0.00 0.00 3.14", "In -2.02 0.89 1.51", "In -0.25 -2.18 1.51", "In 2.01 1.17 1.79", "Se 1.93 -3.43 2.68", "Se -2.01 3.39 2.68"], "next_states_found": [{"higher_by_eV": {"HSE06": 0.07}, "net_spin_μB": 4, "structure": "One Mn lies 0.24 Å outwards and 0.84 Å sideways from a site of Se, with 3 In at 2.65, 2.69 and 2.82 Å and 1 Se at 2.79 Å. Around a taken site of Se, In–In has closed from 4.04 to 3.31 Å."}, {"higher_by_eV": {"HSE06": 0.26}, "net_spin_μB": 6, "structure": "One Mn lies 0.72 Å beyond the sheet's outer plane of atoms, in a hollow, with 2 Se at 2.80 Å and 2 In at 2.89 Å. A site of Se is empty, and around it In–In is 3.07 (×2) and 4.00 Å, against 4.04 Å in the perfect sheet. Of the host's atoms, these have drawn together: In–In from 4.04 to 3.07 Å (×2)."}]}], "lowest_neutral_shapes_of_the_search": [{"method": "r²SCAN+rVV10, roughly, in the small cell", "above_the_lowest_eV": 0.0, "net_spin_μB": 3, "structure": "One Mn lies 0.25 Å outwards and 1.02 Å sideways from a site of Se, with 1 Se at 2.62 Å and 3 In at 2.64, 2.74 and 2.88 Å. Around a taken site of Se, In–In has closed from 4.01 to 3.38 Å."}, {"method": "r²SCAN+rVV10, roughly, in the small cell", "above_the_lowest_eV": 0.09, "net_spin_μB": 3, "structure": "One Mn lies 0.36 Å outwards and 0.14 Å sideways from a site of Se, with 3 In at 2.72 (×2) and 2.75 Å."}, {"method": "r²SCAN+rVV10, roughly, in the small cell", "above_the_lowest_eV": 0.11, "net_spin_μB": 3, "structure": "One Mn lies 0.22 Å outwards and 1.31 Å sideways from a site of Se, with 3 In at 2.69 (×2) and 3.07 Å and 2 Se at 2.75 Å. Around a taken site of Se, In–In has closed from 4.01 to 3.32 Å (×2)."}, {"method": "r²SCAN+rVV10, roughly, in the small cell", "above_the_lowest_eV": 1.33, "net_spin_μB": 1, "structure": "One Mn lies 0.07 Å outwards and 1.18 Å sideways from a site of Se, with 1 Se at 2.52 Å and 3 In at 2.58, 2.65 and 2.90 Å. Around a taken site of Se, In–In has closed from 4.01 to 3.27 Å and In–In has closed from 4.01 to 3.38 Å."}], "the_same_neutral_atoms_as_another_defect": {"lower_by_eV": {"HSE06": 0.21, "r²SCAN+rVV10": 0.0}, "method": "HSE06", "net_spin_μB": 5, "structure": "One In lies 0.06 Å inwards and 1.23 Å sideways from a site of In, with 1 Se at 2.77 Å, 3 In at 2.81 (×2) and 3.11 Å and 1 Mn at 2.86 Å. From it, that site's other neighbours are 1 Se at 4.36 Å. One Mn lies 0.38 Å beyond the sheet's outer plane of atoms, bridging two atoms, with 2 Se at 2.44 and 2.62 Å and 3 In at 2.86, 2.92 and 3.14 Å. A site of Se is empty, and around it In–In is 4.00 Å, against 4.04 Å in the perfect sheet. Those two sites are 2.64 Å apart. The sheet bends by 0.2 Å across the cell."}, "run_times": ["r²SCAN+rVV10 single point in our DFT code (36 atoms): 12 s on 4 vCPUs (AMD EPYC).", "r²SCAN+rVV10 rough relaxations of the search, up to eight in turn, in our DFT code, 25 runs (36 atoms): 83 to 2,623 s each on 4 vCPUs (AMD EPYC 9755).", "relaxations with a learned potential, and not DFT (36 atoms): 7 s on one shared H100.", "r²SCAN+rVV10 single point in our DFT code, 6 runs (144 atoms): 79 to 384 s each on 16 vCPUs (AMD EPYC, AMD EPYC 9755, Intel Xeon 6975P-C).", "r²SCAN+rVV10 relaxation in our DFT code, 14 runs (144 atoms): 598 to 1,678 s each on 16 vCPUs (AMD EPYC 9755).", "HSE06 single point in our DFT code (144 atoms): 15 s on one H200.", "HSE06 relaxation in our DFT code, 20 runs (144 atoms): 21 to 51 s each on one H100.", "r²SCAN+rVV10 relaxation in our DFT code, in which at least one calculation stopped for want of memory (144 atoms): 1,120 s on 16 vCPUs (AMD EPYC 9755).", "r²SCAN+rVV10 relaxation in our DFT code, 5 runs (144 to 256 atoms): 36 to 38 s each on one H100.", "r²SCAN+rVV10 search for a lower electronic state in our DFT code, 7 runs (144 atoms): 823 to 1,404 s each on 16 vCPUs (AMD EPYC 9755, Intel Xeon 6975P-C).", "HSE06 search for a lower electronic state in our DFT code, 7 runs (144 atoms): 61 to 78 s each on one H100.", "screened hybrid single point in our DFT code (144 atoms): 53 s on one H200.", "screened hybrid single point with a search for a lower electronic state in our DFT code, 4 runs (144 atoms): 160 to 212 s each on one H100.", "rev-vdW-DF2 single point in our DFT code (144 atoms): 48 s on 16 vCPUs (AMD EPYC).", "rev-vdW-DF2 relaxation with a search for a lower electronic state in our DFT code, 4 runs (144 atoms): 629 to 822 s each on 16 vCPUs (AMD EPYC 9755).", "r²SCAN+rVV10 spin–orbit single point in our DFT code (144 atoms): 18 s on one H200.", "r²SCAN+rVV10 spin–orbit single point with a search for a lower electronic state in our DFT code, 4 runs (144 atoms): 58 to 82 s each on one H100.", "r²SCAN+rVV10 single point in our DFT code (256 atoms): 119 s on 32 vCPUs (AMD EPYC)."]}